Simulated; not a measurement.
{"material": "amorphous AlErO₃ on monolayer MoTe₂", "family": "amorphous insulators on monolayer channels", "design": {"channel": "MoTe2", "host": "Al", "guest": "Er", "share": 0.5, "nitrogen": 0}, "what": "one periodic stack of amorphous AlErO₃ and monolayer MoTe₂, with two interfaces", "formula": "Al30Er30Mo12H8O94Te24", "method": "A stack is periodic, with one perfect trigonal prismatic sheet of 12 formula units between the two faces of a film of the insulator. The film was melted and quenched alone by the learned potential PET-MAD, with every mass set to 25 u, and four hydrogens on each face, which extra anions balance (two H₂O in an oxide). Restraints kept it within 21 Å, the anions apart, and each hydrogen on an anion near its face. That potential, with D3's dispersion, laid the sheet on the film and set the stack's height. Then r²SCAN+rVV10 relaxed its atoms for up to about eight steps at Γ, and r²SCAN at one other k-point lined up the sheet and the film's middle by the potentials at their atoms. The insulator's edges are medians over 6 cells of the glass alone, which PET-MAD quenched and r²SCAN relaxed. They are from PBE0 with 1/ε∞ of exact exchange, in one snapshot of PET-MAD's zero-point and 300 K vibrations. The sheet is cut from the 2H crystal, as r²SCAN+rVV10 relaxes that. Its edges are the free sheet's in HSE06, each moved as spin–orbit coupling moves r²SCAN's. The code is our DFT code, but for the crystal, the spin–orbit shifts and the glass's ε∞, which are VASP's.", "check_against_measurements": {"summary": "This method failed its check, against 20 barriers for holes by photoemission on MoS₂ and WS₂ of one or more layers. A change of insulator was 1.31 eV off (root mean square), where 0.5 was allowed and predicting no change gives 1.28. The values were 1.0 eV off, and the worst, one each of TiO₂ and ZnO, 2.5 eV. Three changes of channel on silica were 0.95 eV off, against 0.57. Six conduction edges by internal photoemission were from 0.4 eV too low to 1.4 eV too high. These figures are from before hydrogen was tethered to the anions in the melt. The channel's gap, which the barrier for electrons subtracts, is unchecked, as are the density, the permittivity and the bonds.", "properties": {}}, "known_limit": "Where our DFT code holds a lanthanide's 4f shell in the core, it uses pslibrary's PAW files with an added f projector. That projector was set by agreement with VASP, so a repeat in VASP isn't wholly independent.", "caveats": ["The barriers rest on the dipoles of the film's faces, which the potential and the assumed amount of hydrogen set, and the standard errors leave that out. The potential feels no long-range field, and nothing keeps a film unpolarised. So a stack's barriers are for the film's middle, between faces whose own can differ by 2 eV. An insulator that is grown on a sheet may meet it quite differently, and its screening of the sheet's gap isn't included.", "A stack has a gap if r²SCAN gives it over 0.3 eV at its one k-point. The others are averaged in, and the mean is unsound if they are the majority.", "The learned potential treated Er as Y. DFT has Er with its 4f shell in the core, so the edges leave out any 4f levels.", "By our own rule, a cell is partly crystallised if its cations' strongest Bragg peak is over half a perfect crystal's. Glassy ones have 0.15 to 0.4 of it, and some lie between.", "The hybrid's gaps of these glasses can miss those of real films by about 2 eV either way. Silica's is 9.9 eV against a measured 8.9 (Afanas'ev and Stesmans, 2000).", "The quick quench leaves defects in some films, such as molecules of water, or silicon with under four anions."], "this_stack": {"electron_barrier_ev": 2.098, "hole_barrier_ev": 2.913, "r2scan_gap_at_one_k_point_ev": 1.522}, "mean_of_all_stacks": {"electron_barrier_ev": 2.323, "hole_barrier_ev": 2.687, "percent_with_a_gap": 100.0}, "partly_crystallised": false, "strongest_bragg_peak_of_the_cations": 0.187, "closest_pair_across_without_hydrogen": {"atoms": "Te–O", "angstrom": 3.08}, "hydrogens_on_no_anion": 0, "quench_ps": 15.0, "structure_from_learned_potential": {"lattice_angstrom": [[12.271, 0.0, 0.0], [-6.135, 10.627, 0.0], [0.0, 0.0, 26.774]], "sites_fractional": [["Mo", 0.1549, 0.6719, 0.0628], ["Te", 0.8198, 0.3369, 0.9955], ["Te", 0.821, 0.3383, 0.13], ["Mo", 0.3197, 0.0031, 0.0634], ["Te", 0.9866, 0.6721, 0.997], ["Te", 0.9867, 0.6708, 0.1295], ["Mo", 0.1539, 0.1707, 0.063], ["Te", 0.8198, 0.8405, 0.9972], ["Te", 0.8175, 0.8378, 0.1294], ["Mo", 0.3208, 0.5048, 0.0628], ["Te", 0.9875, 0.1712, 0.9957], ["Te", 0.9875, 0.1716, 0.1302], ["Mo", 0.4872, 0.8373, 0.063], ["Te", 0.1543, 0.5047, 0.9953], ["Te", 0.154, 0.5047, 0.1296], ["Mo", 0.4867, 0.3372, 0.0627], ["Te", 0.1543, 0.0041, 0.9958], ["Te", 0.1537, 0.0047, 0.1304], ["Mo", 0.6522, 0.6701, 0.0625], ["Te", 0.32, 0.3374, 0.996], ["Te", 0.3207, 0.3377, 0.1298], ["Mo", 0.8198, 0.0064, 0.0633], ["Te", 0.4863, 0.6706, 0.995], ["Te", 0.4873, 0.6707, 0.1298], ["Mo", 0.6543, 0.1709, 0.0636], ["Te", 0.3217, 0.8378, 0.9958], ["Te", 0.3204, 0.8371, 0.13], ["Mo", 0.8192, 0.5035, 0.0627], ["Te", 0.487, 0.1686, 0.997], ["Te", 0.4866, 0.1709, 0.13], ["Mo", 0.987, 0.8395, 0.0635], ["Te", 0.6528, 0.503, 0.995], ["Te", 0.6531, 0.5041, 0.1296], ["Mo", 0.9871, 0.338, 0.0628], ["Te", 0.6532, 0.0047, 0.9959], ["Te", 0.6531, 0.004, 0.1305], ["O", 0.9602, 0.5809, 0.5517], ["O", 0.465, 0.2416, 0.5911], ["O", 0.7973, 0.6168, 0.7628], ["Er", 0.2661, 0.1065, 0.6098], ["O", 0.3913, 0.2717, 0.8023], ["O", 0.0564, 0.9559, 0.6333], ["O", 0.5478, 0.5776, 0.5058], ["O", 0.168, 0.6046, 0.7277], ["O", 0.2792, 0.3878, 0.7503], ["Al", 0.9146, 0.8747, 0.2825], ["Al", 0.6678, 0.9544, 0.7708], ["O", 0.8123, 0.8256, 0.6925], ["Er", 0.6974, 0.9703, 0.5516], ["O", 0.8378, 0.7262, 0.3125], ["Al", 0.0868, 0.5336, 0.6719], ["Al", 0.8519, 0.2631, 0.7545], ["Al", 0.7511, 0.2539, 0.3442], ["O", 0.8169, 0.8824, 0.5333], ["O", 0.5817, 0.2432, 0.4637], ["O", 0.6816, 0.9913, 0.4708], ["O", 0.5754, 0.0442, 0.5878], ["O", 0.0561, 0.4126, 0.5597], ["Er", 0.3808, 0.6002, 0.505], ["O", 0.0546, 0.9914, 0.3137], ["Al", 0.957, 0.4653, 0.8464], ["O", 0.47, 0.0995, 0.7335], ["O", 0.0164, 0.3173, 0.4046], ["O", 0.8151, 0.6748, 0.4885], ["O", 0.07, 0.1932, 0.6253], ["O", 0.5605, 0.5213, 0.6213], ["Er", 0.6592, 0.7234, 0.3368], ["O", 0.4445, 0.6382, 0.3353], ["O", 0.3051, 0.2218, 0.6791], ["Er", 0.5703, 0.0477, 0.6701], ["O", 0.1487, 0.4079, 0.3124], ["O", 0.4172, 0.3553, 0.4169], ["Al", 0.3848, 0.1774, 0.8534], ["O", 0.6242, 0.7633, 0.6186], ["O", 0.4524, 0.2824, 0.9019], ["O", 0.5406, 0.9357, 0.3959], ["Al", 0.237, 0.7293, 0.8529], ["O", 0.2448, 0.674, 0.5314], ["O", 0.8962, 0.4059, 0.7865], ["O", 0.9839, 0.1714, 0.3201], ["O", 0.418, 0.9395, 0.4922], ["Al", 0.7384, 0.3282, 0.4464], ["O", 0.3523, 0.7012, 0.8715], ["O", 0.2847, 0.0715, 0.3543], ["O", 0.9986, 0.2669, 0.7504], ["Al", 0.1696, 0.8971, 0.8383], ["O", 0.6904, 0.4511, 0.5555], ["O", 0.2378, 0.049, 0.8545], ["Er", 0.3769, 0.8415, 0.576], ["Al", 0.958, 0.6889, 0.5044], ["O", 0.2986, 0.2702, 0.2939], ["O", 0.9948, 0.6657, 0.3632], ["O", 0.9719, 0.8671, 0.2243], ["O", 0.7777, 0.2452, 0.6951], ["Er", 0.7988, 0.5269, 0.3438], ["Er", 0.484, 0.1278, 0.5271], ["Er", 0.1347, 0.2343, 0.7005], ["Er", 0.7103, 0.67, 0.5571], ["Al", 0.725, 0.8823, 0.6619], ["Al", 0.4168, 0.6145, 0.8455], ["O", 0.4053, 0.8696, 0.66], ["O", 0.8296, 0.6658, 0.6188], ["O", 0.2979, 0.452, 0.8469], ["O", 0.8987, 0.1541, 0.5461], ["Er", 0.9846, 0.6433, 0.7568], ["O", 0.8979, 0.541, 0.8798], ["O", 0.5128, 0.8088, 0.5304], ["O", 0.5673, 0.6379, 0.8512], ["Er", 0.1474, 0.4496, 0.7888], ["O", 0.0507, 0.9086, 0.4341], ["Er", 0.3808, 0.4388, 0.3504], ["O", 0.0229, 0.7898, 0.7027], ["O", 0.0127, 0.1275, 0.4575], ["O", 0.8095, 0.0191, 0.6264], ["Er", 0.0263, 0.754, 0.6174], ["Al", 0.1019, 0.6656, 0.4058], ["O", 0.0209, 0.0407, 0.7313], ["Al", 0.4854, 0.6127, 0.6262], ["Al", 0.7002, 0.0484, 0.4082], ["O", 0.09, 0.3953, 0.6606], ["O", 0.6501, 0.3862, 0.6674], ["Er", 0.2016, 0.3601, 0.5787], ["O", 0.1368, 0.644, 0.6224], ["O", 0.3965, 0.6283, 0.7792], ["O", 0.0076, 0.3578, 0.8611], ["O", 0.236, 0.8209, 0.398], ["O", 0.8548, 0.7393, 0.8913], ["Er", 0.4603, 0.2026, 0.397], ["Al", 0.0478, 0.4272, 0.3569], ["O", 0.6346, 0.2957, 0.3445], ["O", 0.8376, 0.3555, 0.4978], ["Al", 0.4201, 0.5314, 0.737], ["Al", 0.8248, 0.0521, 0.3192], ["Al", 0.0085, 0.172, 0.3921], ["Al", 0.4347, 0.9991, 0.7863], ["Al", 0.9813, 0.9077, 0.694], ["Er", 0.3725, 0.7535, 0.3717], ["O", 0.4823, 0.1062, 0.8391], ["O", 0.71, 0.7469, 0.4123], ["O", 0.7684, 0.1163, 0.7844], ["O", 0.1893, 0.1693, 0.5493], ["Al", 0.5103, 0.8772, 0.4663], ["Al", 0.7923, 0.3823, 0.6657], ["Al", 0.8205, 0.4298, 0.551], ["O", 0.1278, 0.213, 0.8207], ["O", 0.1069, 0.5961, 0.8246], ["O", 0.5379, 0.4957, 0.7312], ["Er", 0.9141, 0.2385, 0.62], ["O", 0.2996, 0.9712, 0.5695], ["O", 0.16, 0.5731, 0.3823], ["O", 0.5961, 0.5262, 0.3518], ["O", 0.5088, 0.9116, 0.7791], ["Er", 0.6359, 0.5495, 0.4412], ["O", 0.7625, 0.4711, 0.4211], ["Al", 0.1057, 0.5747, 0.5612], ["Er", 0.1033, 0.8752, 0.3632], ["O", 0.2817, 0.8657, 0.8059], ["Er", 0.4663, 0.2869, 0.7246], ["O", 0.0128, 0.7899, 0.8196], ["O", 0.1701, 0.2142, 0.3802], ["Er", 0.214, 0.9004, 0.4825], ["O", 0.7534, 0.2136, 0.4097], ["O", 0.645, 0.9266, 0.7049], ["O", 0.7604, 0.8972, 0.7983], ["O", 0.2172, 0.3848, 0.4969], ["Er", 0.744, 0.7166, 0.8189], ["Al", 0.1938, 0.133, 0.3309], ["O", 0.3584, 0.547, 0.5864], ["O", 0.4194, 0.72, 0.4411], ["O", 0.1485, 0.7855, 0.8885], ["O", 0.793, 0.9132, 0.2906], ["Er", 0.9469, 0.0903, 0.7959], ["Al", 0.5835, 0.3938, 0.6051], ["O", 0.7251, 0.1113, 0.3202], ["Er", 0.9862, 0.0317, 0.5711], ["O", 0.8149, 0.3467, 0.6049], ["O", 0.9318, 0.5153, 0.6856], ["Er", 0.9896, 0.2972, 0.4879], ["O", 0.0652, 0.681, 0.4659], ["O", 0.0463, 0.8298, 0.5388], ["O", 0.8972, 0.3981, 0.3348], ["Er", 0.8689, 0.8943, 0.4523], ["Er", 0.2303, 0.2194, 0.4645], ["O", 0.3271, 0.1076, 0.4698], ["Er", 0.7224, 0.6109, 0.6887], ["Al", 0.2823, 0.3229, 0.8131], ["O", 0.4239, 0.6185, 0.6845], ["Al", 0.9769, 0.7027, 0.8792], ["Er", 0.3726, 0.749, 0.7228], ["O", 0.8367, 0.0336, 0.3867], ["H", 0.1737, 0.46, 0.2832], ["H", 0.9416, 0.7846, 0.2108], ["H", 0.0412, 0.2518, 0.304], ["H", 0.3424, 0.2597, 0.2663], ["H", 0.4873, 0.3699, 0.8937], ["H", 0.5691, 0.1483, 0.8493], ["H", 0.0583, 0.3639, 0.8895], ["H", 0.7982, 0.6966, 0.9187]]}, "structure_after_r2scan": {"lattice_angstrom": [[12.271, 0.0, 0.0], [-6.135, 10.627, 0.0], [0.0, 0.0, 26.774]], "sites_fractional": [["Mo", 0.1296, 0.6628, 0.0615], ["Te", 0.792, 0.3288, 0.9939], ["Te", 0.7936, 0.33, 0.1286], ["Mo", 0.2903, 0.9937, 0.062], ["Te", 0.9615, 0.6655, 0.9962], ["Te", 0.9601, 0.6628, 0.1276], ["Mo", 0.1277, 0.1621, 0.0611], ["Te", 0.7913, 0.8306, 0.9963], ["Te", 0.791, 0.83, 0.1289], ["Mo", 0.2918, 0.495, 0.0611], ["Te", 0.9597, 0.1632, 0.9946], ["Te", 0.961, 0.1644, 0.1282], ["Mo", 0.462, 0.8307, 0.0623], ["Te", 0.1272, 0.4969, 0.9933], ["Te", 0.1269, 0.4958, 0.1288], ["Mo", 0.4607, 0.3302, 0.0608], ["Te", 0.1262, 0.9955, 0.9936], ["Te", 0.1269, 0.9978, 0.1298], ["Mo", 0.6255, 0.6605, 0.062], ["Te", 0.2936, 0.3291, 0.9934], ["Te", 0.2937, 0.3291, 0.128], ["Mo", 0.791, 0.9975, 0.062], ["Te", 0.4604, 0.6628, 0.9945], ["Te", 0.4589, 0.6609, 0.1288], ["Mo", 0.6271, 0.1615, 0.0619], ["Te", 0.2966, 0.8303, 0.9949], ["Te", 0.2937, 0.8291, 0.1293], ["Mo", 0.7911, 0.4948, 0.0611], ["Te", 0.4583, 0.1593, 0.9952], ["Te", 0.459, 0.1625, 0.1282], ["Mo", 0.961, 0.8337, 0.0624], ["Te", 0.6266, 0.4966, 0.9935], ["Te", 0.6262, 0.4947, 0.1289], ["Mo", 0.9606, 0.3318, 0.0611], ["Te", 0.6259, 0.9961, 0.9941], ["Te", 0.6268, 0.9969, 0.1301], ["O", 0.9668, 0.58, 0.5514], ["O", 0.466, 0.2431, 0.5906], ["O", 0.8041, 0.622, 0.762], ["Er", 0.268, 0.1069, 0.6089], ["O", 0.3986, 0.2751, 0.7986], ["O", 0.0603, 0.9576, 0.6322], ["O", 0.5589, 0.5858, 0.5077], ["O", 0.1701, 0.609, 0.7266], ["O", 0.2804, 0.3861, 0.7474], ["Al", 0.9182, 0.8732, 0.2868], ["Al", 0.6744, 0.9564, 0.7682], ["O", 0.8144, 0.8186, 0.6915], ["Er", 0.7024, 0.9688, 0.5537], ["O", 0.8382, 0.7228, 0.3159], ["Al", 0.0819, 0.5338, 0.6728], ["Al", 0.8607, 0.2626, 0.7534], ["Al", 0.7492, 0.2546, 0.3455], ["O", 0.824, 0.885, 0.5341], ["O", 0.5871, 0.2407, 0.467], ["O", 0.6804, 0.997, 0.476], ["O", 0.5818, 0.0441, 0.5889], ["O", 0.0635, 0.4107, 0.5615], ["Er", 0.3893, 0.6019, 0.5083], ["O", 0.0633, 0.9887, 0.3164], ["Al", 0.967, 0.4705, 0.8433], ["O", 0.4737, 0.1012, 0.7292], ["O", 0.0166, 0.3172, 0.407], ["O", 0.8265, 0.6819, 0.4904], ["O", 0.0766, 0.2001, 0.6251], ["O", 0.5747, 0.5285, 0.6207], ["Er", 0.6696, 0.7287, 0.3424], ["O", 0.4573, 0.6374, 0.3429], ["O", 0.3048, 0.2182, 0.6783], ["Er", 0.5737, 0.0442, 0.6703], ["O", 0.1277, 0.4008, 0.3102], ["O", 0.4249, 0.3565, 0.4208], ["Al", 0.4068, 0.1892, 0.8506], ["O", 0.6326, 0.7682, 0.6162], ["O", 0.4808, 0.2996, 0.8969], ["O", 0.5476, 0.9281, 0.3983], ["Al", 0.2438, 0.7325, 0.851], ["O", 0.2549, 0.6711, 0.536], ["O", 0.9083, 0.4087, 0.7833], ["O", 0.9914, 0.1664, 0.3235], ["O", 0.4191, 0.9387, 0.495], ["Al", 0.7426, 0.3267, 0.448], ["O", 0.3576, 0.7017, 0.8695], ["O", 0.291, 0.0768, 0.36], ["O", 0.0062, 0.2635, 0.7517], ["Al", 0.1836, 0.9055, 0.8374], ["O", 0.696, 0.4504, 0.5542], ["O", 0.2638, 0.0562, 0.8558], ["Er", 0.3841, 0.8453, 0.5761], ["Al", 0.9683, 0.6909, 0.5055], ["O", 0.309, 0.2758, 0.2999], ["O", 0.0023, 0.6737, 0.3672], ["O", 0.9621, 0.862, 0.2264], ["O", 0.7841, 0.243, 0.6941], ["Er", 0.809, 0.5342, 0.3491], ["Er", 0.4875, 0.1274, 0.5292], ["Er", 0.136, 0.2312, 0.7003], ["Er", 0.7206, 0.677, 0.5583], ["Al", 0.7345, 0.8832, 0.6607], ["Al", 0.4146, 0.6099, 0.8427], ["O", 0.4124, 0.8671, 0.6585], ["O", 0.8384, 0.6689, 0.6179], ["O", 0.2933, 0.4471, 0.843], ["O", 0.9024, 0.1551, 0.5468], ["Er", 0.9898, 0.649, 0.7563], ["O", 0.9049, 0.5498, 0.8725], ["O", 0.5173, 0.8089, 0.5326], ["O", 0.5659, 0.6328, 0.8448], ["Er", 0.1536, 0.4562, 0.784], ["O", 0.0638, 0.9137, 0.4371], ["Er", 0.4067, 0.4433, 0.3541], ["O", 0.0295, 0.791, 0.701], ["O", 0.0163, 0.1267, 0.4604], ["O", 0.8247, 0.0191, 0.6252], ["Er", 0.0332, 0.7574, 0.617], ["Al", 0.1126, 0.6709, 0.4073], ["O", 0.0188, 0.0399, 0.7284], ["Al", 0.4953, 0.6161, 0.6261], ["Al", 0.7033, 0.0473, 0.4134], ["O", 0.081, 0.3931, 0.6642], ["O", 0.6527, 0.3848, 0.6663], ["Er", 0.2081, 0.3588, 0.5777], ["O", 0.1348, 0.6435, 0.6236], ["O", 0.3876, 0.6221, 0.7766], ["O", 0.0212, 0.3649, 0.8569], ["O", 0.2479, 0.8244, 0.3983], ["O", 0.8662, 0.7555, 0.8849], ["Er", 0.4651, 0.2053, 0.402], ["Al", 0.0456, 0.4282, 0.3594], ["O", 0.6312, 0.2943, 0.3496], ["O", 0.847, 0.3548, 0.498], ["Al", 0.4235, 0.5309, 0.7351], ["Al", 0.8287, 0.0553, 0.3219], ["Al", 0.0113, 0.1723, 0.3951], ["Al", 0.4424, 0.0029, 0.7828], ["Al", 0.9839, 0.9062, 0.6927], ["Er", 0.3782, 0.7481, 0.3752], ["O", 0.503, 0.1179, 0.8329], ["O", 0.7229, 0.7509, 0.4166], ["O", 0.7744, 0.1167, 0.7839], ["O", 0.1916, 0.1695, 0.55], ["Al", 0.5115, 0.8761, 0.4693], ["Al", 0.7947, 0.3795, 0.6656], ["Al", 0.8266, 0.4294, 0.5507], ["O", 0.1336, 0.1945, 0.8179], ["O", 0.1162, 0.6009, 0.8216], ["O", 0.5419, 0.4953, 0.7276], ["Er", 0.9198, 0.2402, 0.6202], ["O", 0.3059, 0.9737, 0.5712], ["O", 0.1648, 0.5742, 0.3831], ["O", 0.61, 0.532, 0.3582], ["O", 0.5135, 0.9126, 0.7728], ["Er", 0.6486, 0.5557, 0.445], ["O", 0.7687, 0.4734, 0.4255], ["Al", 0.1115, 0.5735, 0.5631], ["Er", 0.1183, 0.8825, 0.367], ["O", 0.2927, 0.8707, 0.8045], ["Er", 0.4681, 0.287, 0.7217], ["O", 0.0286, 0.7995, 0.8156], ["O", 0.1735, 0.2138, 0.385], ["Er", 0.2207, 0.9057, 0.4853], ["O", 0.7517, 0.2101, 0.4103], ["O", 0.6596, 0.936, 0.702], ["O", 0.7636, 0.8955, 0.7959], ["O", 0.2242, 0.3847, 0.4978], ["Er", 0.7447, 0.7166, 0.8163], ["Al", 0.1985, 0.1358, 0.335], ["O", 0.3658, 0.5401, 0.5877], ["O", 0.4159, 0.718, 0.4456], ["O", 0.1543, 0.7884, 0.8863], ["O", 0.797, 0.9118, 0.2973], ["Er", 0.9514, 0.0876, 0.7944], ["Al", 0.5882, 0.3952, 0.6036], ["O", 0.7376, 0.1234, 0.3162], ["Er", 0.9893, 0.0373, 0.5725], ["O", 0.8225, 0.3481, 0.6049], ["O", 0.9279, 0.5179, 0.6866], ["Er", 0.9959, 0.2966, 0.4901], ["O", 0.0801, 0.689, 0.4678], ["O", 0.0567, 0.8315, 0.54], ["O", 0.8943, 0.4041, 0.34], ["Er", 0.8819, 0.8937, 0.456], ["Er", 0.2342, 0.2193, 0.4661], ["O", 0.3339, 0.1112, 0.4738], ["Er", 0.7309, 0.6071, 0.6875], ["Al", 0.2819, 0.3175, 0.8103], ["O", 0.4341, 0.6261, 0.684], ["Al", 0.9844, 0.7113, 0.875], ["Er", 0.3723, 0.7471, 0.7211], ["O", 0.8374, 0.0361, 0.3902], ["H", 0.1409, 0.4434, 0.2788], ["H", 0.9261, 0.7777, 0.2139], ["H", 0.0413, 0.2523, 0.3088], ["H", 0.3484, 0.264, 0.2709], ["H", 0.5124, 0.3864, 0.888], ["H", 0.5922, 0.1612, 0.8393], ["H", 0.0762, 0.3707, 0.8837], ["H", 0.8232, 0.7416, 0.9165]]}, "definitions": "The barrier for holes is the channel's valence edge less the insulator's, and that for electrons is the insulator's conduction edge less the channel's. By our own rule, the glass's valence edge passes over one filled level for every 20 anions, which in oxides usually puts it 0.2 to 0.7 eV under the highest, and with nitrogen can put it further. Its conduction edge passes over up to as many empty levels that are spread over fewer than ten atoms.", "run_times": ["r²SCAN and HSE06 on the channel in our DFT code, 2 runs (3 to 12 atoms): 17 to 235 s each on 16 vCPUs (AMD EPYC, Intel Xeon).", "melt, quench and vibrations of the glass with PET-MAD, 6 runs (110 atoms): 2,322 to 3,211 s each on 4 vCPUs (AMD EPYC).", "r²SCAN relaxation of the glass in our DFT code, 6 runs (110 atoms): 105 to 1,560 s each on 16 vCPUs (AMD EPYC, Intel Xeon).", "levels of the glass in our DFT code, once with HSE06 and twice with dielectric-dependent PBE0, 6 runs (110 atoms): 203 to 401 s each on 16 vCPUs (AMD EPYC, Intel Xeon).", "melt and quench of the film with PET-MAD, 16 runs (162 atoms): 2,057 to 3,717 s each on 4 vCPUs (AMD EPYC).", "relaxation of the sheet on the film with PET-MAD and D3, 16 runs (198 atoms): 492 to 860 s each on 4 vCPUs (AMD EPYC, Intel Xeon).", "r²SCAN+rVV10 relaxation of the stack in our DFT code, 15 runs (198 atoms): 114 to 372 s each on 16 vCPUs (AMD EPYC, Intel Xeon).", "r²SCAN+rVV10 relaxation of the stack in our DFT code, with no result as it stopped with an error, 2 runs: 229 to 234 s each on 16 vCPUs (AMD EPYC)."]}